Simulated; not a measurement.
{"fragment": "N(CH3)2", "formula": "C2H6N", "covered_by": "N(CH3)2*, 2 in the cell, or 1.2 a nm²", "face": "tetragonal MoSi₂(112)", "about": "Part of a network of reactions for the thermal atomic layer deposition of MoSi2 on itself. The slab was cut from the crystal at rev-vdW-DF2's lattice (a = 3.215, c = 7.867 Å), and is 8.3 Å thick, with its lowest 57% of atoms held and Si outermost. In rev-vdW-DF2 it had the lowest surface energy of 19 endings of 9 low-index faces that aren't polar, each in its smallest cell, at chemical potentials midway between those of the film's equilibria with its two neighbouring solids. In rev-vdW-DF2's tests of this slab with Cl, CO and an adatom, a finer k-mesh than the energies' moved an energy of adsorption by up to 0.02 eV (1.8%), a wider cell (where the site was the same) by 0.03 eV (2.3%), and more held layers by 0.09 eV (7.4%), where the percentages are of those energies' mean size. Its outer atoms shift off their symmetric places, in patterns that lie within 0.02 eV a cell of one another. The film is taken to be this form of the crystal, though it may grow in another, or be amorphous.", "method": "Plane-wave PAW DFT in our DFT code. rev-vdW-DF2 made the structures and vibrations, from starts that learned potentials proposed, and r²SCAN+rVV10, optB88-vdW and RPBE are single points on those structures. optB88-vdW is close kin to rev-vdW-DF2, so their agreement shows little. RPBE has no dispersion, so it binds large fragments too weakly, to the slab and to each other. A star marks what is adsorbed. Energies are electronic, with no zero-point energy unless they say so. PET-MAD ran with D3 dispersion. The slab is Mo32Si80, with its lowest 64 atoms held, in a cell of 1.65 nm² by 25 Å, with a dipole correction. Its k-mesh is 2×2 shifted for structures and 2×2 shifted for energies, which are extrapolated from a Gaussian smearing of 0.2 eV. Each energy had a search for lower electronic states. rev-vdW-DF2's also tested for a magnet, and the other methods have spin only where it found one. In a bond or a structure the slab's atoms are marked (s) and the layer's (l), and z is from the slab's highest atom under the layer alone. Atoms count as bonded within 1.22 times the sum of their covalent radii plus 0.1 Å, and hollows of different stacking aren't told apart. Wavenumbers are with the slab held still, so by the reduced mass the stretch of a bond to one of its atoms is too low, by up to about half where that atom is much the lighter. The layer is held still too, so the stretch of a heavy atom's bond to one of its light atoms can be several times too low. The layer's copies are spectators, and whatever the equation names is added to them. Every structure has that same count, which stay whole on the slab but are arranged anew, and its energy is taken against the layer alone, as its own search arranged it, which needn't be the lowest way. What is added can squeeze the spectators into the rest of a small cell, which can cost more than on a wide face at this coverage. Only a metal atom that is added, bare or in a complex, may bond to spectators, and not if one of its ligands is their like. Any other bond to one counts as another species, and so as another step. Whether such a layer would form, or last at a process's temperature, isn't tested here.", "the_layer_alone_in_rev-vdW-DF2": {"copies_by_their_bonds": {"N to 1 Si": 2}}, "known_errors": ["Against 9 binding energies of H, O and small molecules on Ru, Rh and Ir, derived from measurements, the mean absolute error was 0.33 eV (29% of the mean size) in rev-vdW-DF2, 0.49 (43%) in r²SCAN+rVV10, 0.33 (29%) in optB88-vdW and 0.29 (25%) in RPBE. In rev-vdW-DF2, all of them were too strong. RPBE's error is mostly that of NH₃ and two alkanes, which it binds too weakly or not at all. In rev-vdW-DF2, 7 differences between them of over 0.2 eV (0.61 on average) were 25% off, and 100% had the right sign. So rev-vdW-DF2 missed our pass mark (0.2 eV and 25%, with differences under 50% off and 85% right in sign). Trends between faces are barely tested. No measured case had a halogen, a precursor or a large ligand, or was on Mo or a compound.", "That check is of clean faces. Among spectators only two values were checked, water's binding among O on Ru and CO's barrier to burning among O on Rh (with 0.44 of a layer, against the measured 0.5), and the mean absolute error was 0.18 eV (20% of the mean size) in rev-vdW-DF2, 0.33 (37%) in r²SCAN+rVV10, 0.18 (21%) in optB88-vdW and 0.27 (30%) in RPBE. These are too few for a pass.", "A lower arrangement may exist. A fragment that is no step's reactant has seldom had such a start.", "Of 161 random states and tops on covered faces, a search twice as long from another seed found one lower by over 0.1 eV for 29 (18%), by 1.12 eV at most, and only a higher one for 25. It found one for 1 of the 2 that had none.", "In 14 random cases with no spin in the narrower cells, VASP's r²SCAN+rVV10 gave the saddles' heights over their two ends within 0.008 eV of this program's on average (1.0% of their mean size), and 0.04 eV at worst."], "search": "The learned potential PET-MAD relaxed 72 starts, and then 32 changes to the lowest. Some were set aside, as it broke up (2 starts). Another learned potential relaxed the lowest again. DFT relaxed 4 of the proposed structures.", "reaction": "2 CH4(g) + NH3(g) → N(CH3)2* + 2.5 H2(g)", "its_energy_eV": {"covered": {"rev-vdW-DF2": 0.66, "r²SCAN+rVV10": 0.86, "optB88-vdW": 0.55, "RPBE": 1.62, "range": "1.07 eV, 116% of their mean size (0.31 eV without RPBE)", "signs": "agree"}, "clean": {"rev-vdW-DF2": 0.63, "r²SCAN+rVV10": 0.79, "optB88-vdW": 0.54, "RPBE": 1.52}}, "rise_from_the_clean_face_eV": {"rev-vdW-DF2": 0.03, "r²SCAN+rVV10": 0.07, "optB88-vdW": 0.01, "RPBE": 0.09, "range": "0.08 eV, of values near zero (0.06 eV without RPBE)", "signs": "too near zero to tell"}, "in_rev-vdW-DF2": {"bonded": "N to 1 Si", "bonded_on_the_clean_face": "N to 1 Si", "bonds_to_the_slab_Å": {"N5–Si(s)": [1.73]}, "own_bonds_Å": {"C1–H2": 1.1, "C1–H3": 1.11, "C1–H4": 1.1, "C1–N5": 1.45, "N5–C6": 1.45, "C6–H7": 1.11, "C6–H8": 1.11, "C6–H9": 1.1}, "bader_charge_e": -0.74, "bader_charges_e": {"C1": 0.34, "H2": 0.02, "H3": -0.01, "H4": -0.0, "N5": -1.43, "C6": 0.35, "H7": -0.0, "H8": -0.01, "H9": 0.01}, "work_function_eV": {"the_layer_alone": 4.12, "with_it": 3.97}, "to_the_nearest_spectators_Å": ["H3–H(l) 2.72", "H2–H(l) 4.96"], "structure_Å": "C1 0.00 0.00 2.51; H2 0.80 0.41 1.88; H3 -0.54 0.85 2.97; H4 0.46 -0.59 3.33; N5 -0.90 -0.83 1.73; C6 -1.96 -1.43 2.52; H7 -1.54 -2.07 3.32; H8 -2.59 -0.66 2.99; H9 -2.60 -2.06 1.88; Si(s) -0.87 -0.91 0.00; H(l) -2.68 2.51 3.32; H(l) 3.92 4.26 1.89"}, "notes": ["Some of the clean face's values are from a cell of another width."], "run_times": ["a search for a fragment's layers with the learned potential PET-MAD (229 atoms): 10,271 s on 16 vCPUs (AMD EPYC).", "anneals by molecular dynamics, and relaxations with a learned potential, and not DFT (130 atoms): 50 s on one shared H100.", "relaxations with a learned potential, and not DFT, 2 runs (130 to 139 atoms): 1 to 2 s each on one shared H100.", "rev-vdW-DF2 relaxation of a slab in our DFT code, 8 runs (130 to 139 atoms): 186 to 1,088 s each on 16 vCPUs (AMD EPYC, Intel Xeon).", "rev-vdW-DF2 single point on a slab in our DFT code, with a search for lower electronic states, 3 runs (130 to 139 atoms): 36 to 661 s each on 16 vCPUs (AMD EPYC, Intel Xeon).", "a search for a fragment's poses with the learned potential PET-MAD (121 atoms): 1,094 s on 16 vCPUs (Intel Xeon).", "a search for a fragment's poses among spectators with the learned potential PET-MAD (139 atoms): 607 s on 16 vCPUs (AMD EPYC).", "r²SCAN+rVV10 single point on a slab in our DFT code, with a search for lower electronic states, 2 runs (130 to 139 atoms): 92 to 304 s each on 16 vCPUs (AMD EPYC, Intel Xeon).", "optB88-vdW single point on a slab in our DFT code, with a search for lower electronic states, 2 runs (130 to 139 atoms): 43 to 121 s each on 16 vCPUs (AMD EPYC, Intel Xeon).", "RPBE single point on a slab in our DFT code, with a search for lower electronic states, 2 runs (130 to 139 atoms): 25 to 27 s each on 16 vCPUs (AMD EPYC).", "rev-vdW-DF2 force constants of an adsorbate by finite differences in our DFT code, 2 runs (139 atoms): 448 to 554 s each on 16 vCPUs (AMD EPYC)."]}